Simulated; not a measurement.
{"formula": "K(H2S)(SH)", "space_group": "Cmc2_1", "property": "band gap", "method": {"name": "HSE06, without phonons or spin–orbit coupling, but for the values that name the coupling", "program": "dft", "known_error": "In our tests on crystals other than halides to which it gave 4 to 6 eV, HSE06 missed 14 measured band gaps by 0.4 eV on average, nearly always too narrow, and 28 edges of absorption by as much, either way."}, "caution": "The crystal's structure or ground state is in some doubt; see the notes after the results.", "values": {"band_gap_eV": 4.77, "gap_type": "direct", "valence_top_at": "Γ", "conduction_bottom_at": "Γ", "least_direct_gap_eV": 4.77, "band_gap_with_spin_orbit_eV": 4.76}, "structure": {"cell": {"a": 5.821, "b": 12.143, "c": 5.707}, "sites": [["K", "4a", 0, 0.2361, 0], ["H", "4a", 0, 0.4681, 0.3401], ["H", "8b", 0.1699, 0.0143, 0.5262], ["S", "4a", 0, 0.0911, 0.5086], ["S", "4a", 0, 0.3808, 0.4875]], "relaxed_in": "r²SCAN+rVV10", "starting_structure": "a calculated one, made by putting other elements into a structure from the Materials Project or the Crystallography Open Database and relaxing it with the learned potential PET-OMat"}, "ground_state": {"method": "r²SCAN+rVV10", "program": "dft", "energy_above_hull_meV_per_atom": 28, "band_gap_eV": 4.14, "magnetic_order": "none"}, "notes_on_the_results": {"notes": ["The gap with spin–orbit coupling is HSE06's, less the 0.01 eV that the coupling takes from the gap in r²SCAN on this structure.", "The remaining notes are on the crystal's structure and ground state.", "The crystal's relaxation moved far from the starting structure."]}, "run_times": {"this_property": ["HSE06 single point with band energies (12 atoms, 36 k-points, bands at 5 k-points): 19 s on 16 vCPUs (Intel Xeon).", "r²SCAN single point, 2 runs (12 atoms): 7 s (48 k-points) and 20 s (200 k-points) on 4 vCPUs (Intel Xeon).", "r²SCAN single point with band energies, 2 runs (12 atoms, 48 k-points): 10 s (bands at 14 k-points) and 17 s (bands at 59 k-points) on 4 vCPUs (Intel Xeon).", "r²SCAN+SOC single point with band energies (12 atoms, 48 k-points, with a search for the band edges over many further k-points): 21 s on 16 vCPUs (Intel Xeon).", "Together these used 14 vCPU-minutes.", "Of these, the runs added for a study of the band edges with spin–orbit coupling (methods run: r²SCAN, r²SCAN+SOC) used 9.2 vCPU-minutes.", "A calculation may also rest on runs that weren't added for it."]}}